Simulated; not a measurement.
{"formula": "Mn5Al8", "space_group": "R3m", "property": "phonon spectrum", "method": {"name": "harmonic phonons by finite displacements in r²SCAN", "program": "The DFT code for the forces and phonopy 4.13 for the interpolation, with our own scripts for the force constants and sums", "known_error": "In our tests on crystals that r²SCAN makes magnetic metals, the highest optical frequency at Γ, without any longitudinal shift, was typically 4% from the measured one and at worst 19% (12 crystals), but it gave a stable ferromagnet (hcp Co) a large imaginary mode in two programs."}, "notes": ["The force constants are from frozen waves at 6 distinct wavevectors, on a superlattice that is at least 15 Å across.", "The k-mesh stands for a supercell 36 Å across, and not the 48 or more that we aim at in a metal, to keep within our limits on one calculation's memory and time.", "Its magnetic state has less symmetry than its space group, as has any distortion that comes with it, which can split modes, and where it makes two kinds of one named point, the softer is listed.", "The electrons are smeared by 0.15 eV, which weakens any anomaly that comes from the Fermi surface.", "The sums over the modes are given whether or not the crystal survives to each temperature, and leave out anharmonicity, thermal expansion, the electrons' part and the spins' part.", "The forces are those of its calculated ferrimagnetic order at 0 K.", "The k-points can move a metal's low modes far: in our tests a denser mesh raised one by half in one metal, and made a large imaginary one real in another.", "An instability that the Fermi surface causes between the calculated wavevectors could be missed, as could a weak one to a uniform strain.", "The Debye temperature is that of a Debye spectrum with the same mean frequency, and can lie far from the usual one, which rests on the sound waves.", "The dispersion's lines are in the reciprocal axes of the conventional cell, and run from Γ up to the wave that doubles the primitive cell. A point with * is interpolated, which is least sure for the lowest branches, and can make a real mode imaginary. The moments make some equivalent directions unlike. Each line is only one of those, and its indices don't say which.", "Wavevectors q are in the reciprocal axes of the conventional cell. After ≡ comes the shortest equivalent one.", "The remaining notes are on the crystal's structure and ground state.", "A real form can lie above another if it is made at high pressure or temperature. DFT can also misrank two forms, as r²SCAN puts rutile above anatase, and hcp Co above bcc.", "r²SCAN can give a metal moments that are too large, or that the real one lacks, and can choose the wrong order.", "r²SCAN's large moments on Mn made several metals' volumes over 5% too large in our tests."], "caution": "The crystal's structure or ground state is in some doubt; see the notes after the results.", "values": {"has_imaginary_modes": false, "highest_frequency_cm-1": 421, "optical_frequencies_at_gamma_cm-1": [87, 89, 103, 117, 120, 131, 142, 151, 156, 159, 161, 165, 166, 168, 172, 173, 177, 178, 181, 183, 186, 187, 191, 193, 197, 200, 202, 206, 206, 208, 214, 216, 217, 219, 221, 226, 226, 228, 231, 231, 236, 239, 256, 258, 260, 264, 265, 274, 274, 274, 279, 285, 290, 295, 296, 296, 300, 301, 320, 324, 329, 331, 332, 341, 344, 349, 352, 354, 364, 373, 381, 386, 388, 393, 405], "frequencies_at_zone_boundary_cm-1": {"q = (0, 1/2, 1) ≡ (1/2, 1/2, 0)": [64, 71, 84, 99, 100, 107, 121, 122, 122, 132, 135, 144, 149, 152, 155, 159, 167, 170, 172, 175, 177, 183, 188, 190, 191, 193, 194, 200, 201, 204, 204, 207, 208, 213, 216, 220, 222, 224, 224, 228, 229, 234, 238, 238, 240, 249, 249, 258, 262, 262, 264, 269, 272, 278, 280, 292, 294, 296, 298, 306, 308, 310, 321, 323, 325, 333, 340, 341, 346, 352, 355, 360, 366, 376, 377, 391, 415, 419], "q = (0, 0, 3/2) ≡ (0, 1, 1/2)": [70, 81, 97, 101, 104, 121, 126, 127, 129, 134, 136, 143, 147, 148, 155, 164, 164, 167, 170, 176, 176, 180, 183, 187, 188, 190, 194, 199, 200, 204, 208, 209, 211, 211, 212, 215, 215, 219, 225, 226, 231, 233, 235, 237, 245, 247, 250, 255, 257, 265, 269, 271, 279, 285, 285, 289, 293, 297, 297, 302, 303, 308, 314, 323, 325, 327, 332, 335, 347, 353, 353, 363, 370, 374, 381, 402, 415, 421], "q = (1/2, 0, 1/2)": [71, 83, 92, 98, 102, 109, 114, 120, 123, 131, 134, 145, 147, 152, 156, 162, 164, 171, 172, 175, 178, 182, 184, 187, 187, 192, 196, 197, 198, 203, 205, 206, 208, 214, 215, 217, 218, 221, 225, 226, 228, 232, 233, 237, 245, 247, 256, 258, 260, 264, 269, 275, 277, 279, 284, 289, 289, 294, 297, 302, 307, 311, 317, 324, 329, 334, 343, 348, 350, 354, 356, 360, 373, 375, 382, 387, 404, 417]}, "dispersion_cm-1": {"(ζ, 0, 0)": {"ζ = 0": [0, 0, 0, 87, 89, 103, 117, 120, 131, 142, 151, 156, 159, 161, 165, 166, 168, 172, 173, 177, 178, 181, 183, 186, 187, 191, 193, 197, 200, 202, 206, 206, 208, 214, 216, 217, 219, 221, 226, 226, 228, 231, 231, 236, 239, 256, 258, 260, 264, 265, 274, 274, 275, 279, 285, 290, 295, 296, 296, 300, 301, 320, 324, 329, 331, 332, 341, 344, 349, 352, 354, 364, 373, 381, 386, 388, 393, 405], "ζ = 3/4*": [72, 76, 84, 84, 108, 109, 115, 128, 130, 134, 135, 144, 144, 151, 154, 167, 169, 172, 172, 176, 178, 184, 187, 190, 193, 194, 196, 200, 201, 205, 206, 207, 210, 211, 213, 216, 218, 224, 224, 225, 230, 230, 233, 236, 241, 248, 253, 254, 260, 265, 270, 270, 273, 280, 283, 286, 292, 295, 298, 308, 311, 315, 319, 321, 327, 328, 337, 342, 347, 351, 355, 363, 364, 376, 379, 403, 410, 411], "ζ = 3/2": [64, 71, 84, 99, 100, 107, 121, 122, 122, 132, 135, 144, 149, 152, 155, 159, 167, 170, 172, 175, 177, 183, 188, 190, 191, 193, 194, 200, 201, 204, 204, 207, 208, 213, 216, 220, 222, 224, 224, 228, 229, 234, 238, 238, 240, 249, 249, 258, 262, 262, 264, 269, 272, 278, 280, 292, 294, 296, 298, 306, 308, 310, 321, 323, 325, 333, 340, 341, 346, 352, 355, 360, 366, 376, 377, 391, 415, 419]}, "(ζ, ζ, 0)": {"ζ = 0": [0, 0, 0, 87, 89, 103, 117, 120, 131, 142, 151, 156, 159, 161, 165, 166, 168, 172, 173, 177, 178, 181, 183, 186, 187, 191, 193, 197, 200, 202, 206, 206, 208, 214, 216, 217, 219, 221, 226, 226, 228, 231, 231, 236, 239, 256, 258, 260, 264, 265, 274, 274, 275, 279, 285, 290, 295, 296, 296, 300, 301, 320, 324, 329, 331, 332, 341, 344, 349, 352, 354, 364, 373, 381, 386, 388, 393, 405], "ζ = 1/3*": [60, 65, 82, 86, 98, 109, 118, 125, 127, 134, 137, 145, 147, 153, 158, 166, 168, 169, 177, 178, 182, 183, 185, 188, 191, 194, 196, 198, 199, 200, 203, 208, 210, 213, 215, 218, 220, 221, 223, 227, 229, 231, 235, 238, 242, 250, 255, 259, 261, 263, 265, 268, 274, 279, 285, 287, 292, 296, 298, 309, 309, 312, 320, 325, 329, 330, 336, 341, 347, 352, 354, 361, 366, 376, 387, 396, 402, 414], "ζ = 1/2": [70, 79, 86, 90, 100, 110, 119, 122, 128, 133, 136, 143, 151, 153, 157, 160, 163, 169, 175, 179, 181, 184, 186, 188, 191, 194, 196, 199, 200, 202, 206, 206, 210, 213, 216, 218, 219, 222, 223, 225, 228, 233, 235, 239, 243, 247, 254, 255, 262, 264, 267, 267, 273, 277, 285, 289, 291, 297, 299, 304, 313, 313, 317, 324, 327, 330, 334, 339, 346, 353, 355, 361, 366, 376, 387, 397, 404, 417]}, "(0, 0, ζ)": {"ζ = 0": [0, 0, 0, 87, 89, 103, 117, 120, 131, 142, 151, 156, 159, 161, 165, 166, 168, 172, 173, 177, 178, 181, 183, 186, 187, 191, 193, 197, 200, 202, 206, 206, 208, 214, 216, 217, 219, 221, 226, 226, 228, 231, 231, 236, 239, 256, 258, 260, 264, 265, 274, 274, 275, 279, 285, 290, 295, 296, 296, 300, 301, 320, 324, 329, 331, 332, 341, 344, 349, 352, 354, 364, 373, 381, 386, 388, 393, 405], "ζ = 3/4*": [78, 87, 93, 94, 99, 106, 114, 121, 124, 129, 133, 141, 146, 148, 161, 163, 166, 173, 178, 179, 182, 184, 186, 189, 193, 193, 197, 201, 202, 202, 206, 209, 211, 211, 216, 218, 219, 220, 221, 222, 224, 228, 231, 232, 239, 249, 249, 257, 266, 266, 267, 270, 277, 278, 286, 286, 288, 294, 296, 305, 312, 314, 314, 327, 331, 335, 342, 344, 347, 355, 356, 359, 367, 376, 376, 398, 410, 411], "ζ = 3/2": [70, 81, 97, 101, 104, 121, 126, 127, 129, 134, 136, 143, 147, 148, 155, 164, 164, 167, 170, 176, 176, 180, 183, 187, 188, 190, 194, 199, 200, 204, 208, 209, 211, 211, 212, 215, 215, 219, 225, 226, 231, 233, 235, 237, 245, 247, 250, 255, 257, 265, 269, 271, 279, 285, 285, 289, 293, 297, 297, 302, 303, 308, 314, 323, 325, 327, 332, 335, 347, 353, 353, 363, 370, 374, 381, 402, 415, 421]}}, "density_of_states": {"bin_width_cm-1": 25, "percent_of_modes": [0, 0, 1, 4, 5, 6, 8, 13, 13, 9, 8, 9, 6, 7, 5, 3, 3]}, "mean_frequency_cm-1": 235, "mean_frequency_by_element_cm-1": {"Mn": 199, "Al": 258}, "debye_temperature_of_the_mean_frequency_K": 452, "widest_gap_cm-1": 0, "zero_point_energy_meV_per_atom": 43.8, "vibrational_free_energy_meV_per_atom": {"50 K": 44, "100 K": 42, "200 K": 30, "298 K": 9, "600 K": -98, "1000 K": -298}, "vibrational_entropy_J_per_K_mol_atoms": {"50 K": 1.2, "100 K": 5.9, "200 K": 16.7, "298 K": 25.1, "600 K": 41.5, "1000 K": 54.0}, "isochoric_heat_capacity_J_per_K_mol_atoms": {"50 K": 3.2, "100 K": 11.2, "200 K": 19.5, "298 K": 22.2, "600 K": 24.2, "1000 K": 24.7}, "isochoric_specific_heat_at_298_K_J_per_g_K": 0.588, "mean_on_site_force_constant_N_per_m": {"Mn": 142, "Al": 118}, "rms_displacement_along_one_axis_at_298_K_Å": {"Mn": 0.076, "Al": 0.088}, "rms_displacement_along_one_axis_at_0_K_Å": {"Mn": 0.042, "Al": 0.054}, "rms_displacement_by_axis_at_298_K_Å": {"Mn": {"c": 0.071, "perpendicular to c": 0.078}, "Al": {"c": 0.089, "perpendicular to c": 0.088}}}, "structure": {"cell": {"a": 12.85, "c": 7.892}, "sites": [["Mn", "3a", 0, 0, 0], ["Mn", "9b", 0.0783, 0.9217, 0.7699], ["Mn", "9b", 0.1162, 0.8838, 0.1015], ["Mn", "9b", 0.2153, 0.7847, 0.6253], ["Al", "3a", 0, 0, 0.5356], ["Al", "9b", 0.1175, 0.8825, 0.4487], ["Al", "9b", 0.2152, 0.7848, 0.2704], ["Al", "9b", 0.2612, 0.7388, 0.925], ["Al", "18c", 0.001, 0.3767, 0.5294]], "relaxed_in": "r²SCAN", "starting_structure": "a calculated one from the Materials Project"}, "ground_state": {"method": "r²SCAN", "program": "dft", "energy_above_hull_meV_per_atom": 107, "magnetic_order": "ferrimagnetic"}, "notes_on_the_results": {"notes": ["The zone's boundary is listed only where a wave doubles the cell. The softest mode there has 64% of its kinetic energy on Mn and 36% on Al. Mn moves furthest.", "The spectrum has no gap wider than 6 cm⁻¹.", "The remaining notes are on the crystal's structure and ground state.", "Another structure of this formula, one built by analogy with a form of Fe₅Al₈, in space group I-43m, lies 95 meV per atom below the crystal.", "A non-collinear magnetic order, of which none was calculated, is likely to be lower.", "In its magnetic order, a distortion strains the crystal by up to 0.8% and shifts atoms by up to 0.05 Å, which is averaged out in the structure that is given."]}, "run_times": {"this_property": ["r²SCAN single point, 377 runs (spin-polarised): from 46 s (26 atoms, 128 k-points) to 4.7 min (52 atoms, 64 k-points) on 16 vCPUs, summing to 14 h.", "phonopy, phonon spectrum and thermal properties from given force constants (26 atoms): 2 s on 4 vCPUs (AMD EPYC).", "phonopy, phonon density of states from given force constants (26 atoms): 2 s on 4 vCPUs (AMD EPYC).", "phonopy, phonon dispersion from given force constants (26 atoms): 2 s on 4 vCPUs (AMD EPYC).", "Together these used 226 vCPU-hours."]}}